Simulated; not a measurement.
{"formula": "Cs3BrCl2", "space_group": "P-3m1", "property": "relaxed structure and formation energy", "method": {"name": "r²SCAN+rVV10", "program": "dft"}, "notes": ["A learned potential took the relaxation's first steps, and DFT finished it. No distortion of lower symmetry was looked for, except any that an order of spins or orbitals brings, so the crystal may be unstable against one.", "The hull is built from a list of measured and predicted phases of these elements, in the same method. Most of those were relaxed by a learned potential and then loosely by DFT, which in a few left the potential's cell as it was.", "A label such as Cs1 counts that element's sites, in the structure's order.", "The formation energy is relative to bcc Cs, solid Br₂ and Cl₂ molecules.", "Our list of phases has no other structure of this formula, so none was compared.", "The gap of a halide in r²SCAN+rVV10 is typically 25 to 35% too narrow, by our tests."], "structure": {"cell": {"a": 4.965, "c": 12.155}, "sites": [["Cs", "1a", 0, 0, 0], ["Cs", "2d", "1/3", "2/3", 0.3221], ["Br", "1b", 0, 0, 0.5], ["Cl", "2d", "1/3", "2/3", 0.839]], "relaxed_in": "r²SCAN+rVV10", "before_relaxation": {"source": "a calculated one from the Open Quantum Materials Database", "space_group": "P-3m1", "cell": {"a": 5.017, "c": 12.441}, "sites": [["Cs", "1a", 0, 0, 0], ["Cs", "2d", "1/3", "2/3", 0.3197], ["Br", "1b", 0, 0, 0.5], ["Cl", "2d", "1/3", "2/3", 0.8373]]}}, "values": {"formation_energy_eV_per_atom": -2.206, "energy_above_hull_meV_per_atom": 41, "cohesive_energy_eV_per_atom": 3.28, "band_gap_eV": 5.07, "gap_is_direct": true, "least_direct_gap_eV": 5.07, "density_g_per_cm3": 3.52, "volume_Å3_per_atom": 43.26, "magnetic_order": "none", "dimensions_of_bonding": 3, "is_polar": false, "nearest_neighbours_Å": {"Cs–Cl": 3.47, "Cs–Br": 3.59}, "neighbours": {"Cs1": "6 Cl at 3.47 Å [CsCl₆ octahedron]", "Cs2": "3 Cl at 3.47 Å and 3 Br at 3.59 Å [CsCl₃Br₃ octahedron]", "Br": "6 Cs at 3.59 Å", "Cl": "6 Cs at 3.47 Å"}, "lowest_mixture_of_other_formulas": [{"formula": "CsCl", "space_group": "Pm-3m", "share_of_atoms": 0.667, "formation_energy_eV_per_atom": -2.341, "structure_is_from": "the Materials Project"}, {"formula": "CsBr", "space_group": "Pm-3m", "share_of_atoms": 0.333, "formation_energy_eV_per_atom": -2.06, "structure_is_from": "the Materials Project"}], "energy_above_that_mixture_meV_per_atom": 41}, "notes_on_the_results": {"notes": ["The relaxed crystal is itself among the listed phases, one from OQMD.", "No moments survive from a start with parallel spins.", "The band gap is direct, at Γ."], "on_the_method": {"known_error": "On compounds with a large volume per atom in our tests, it missed measured formation enthalpies by 0.06 eV per atom and volumes by 1.7% on average. Its competing phases and elements may have used any of our builds. Put on one zero, their energies agreed within 0.13 meV per atom in nine of ten, but about one magnetic run in fifty ended in another state."}}, "run_times": {"relaxation_and_ground_state": ["The learned potential PET-MAD, first guess at the structure, which DFT may not use (6 atoms): 10 s on 4 vCPUs (AMD EPYC).", "r²SCAN+rVV10 single point (6 atoms, 50 k-points, spin-polarised): 10 s on 4 vCPUs (AMD EPYC).", "r²SCAN+rVV10 relaxation (6 atoms, 50 k-points, 5 steps): 12 s on 4 vCPUs (AMD EPYC).", "r²SCAN+rVV10 relaxation (6 atoms, 144 k-points, 2 steps): 4 s on 16 vCPUs (AMD EPYC).", "r²SCAN+rVV10 single point with band energies, 2 runs (6 atoms, 50 k-points): 6 s (bands at 3 k-points) and 12 s (bands at 51 k-points) on 4 vCPUs (AMD EPYC).", "Together these used 4.4 vCPU-minutes."]}}